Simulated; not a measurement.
{"formula": "La4CO3", "space_group": "P2/c", "property": "relaxed structure and formation energy", "method": {"name": "r²SCAN", "program": "dft", "known_error": "On oxides and halides in our tests, it missed measured formation enthalpies by 0.07 eV per atom and volumes by 1% on average. Its competing phases and elements may have used any of our builds. Put on one zero, their energies agreed within 0.13 meV per atom in nine of ten, but about one magnetic run in fifty ended in another state."}, "notes": ["A learned potential took the relaxation's first steps, and DFT finished it. No distortion of lower symmetry was looked for, except any that an order of spins or orbitals brings, so the crystal may be unstable against one.", "The hull is built from a list of measured and predicted phases of these elements, in the same method. Most of those were relaxed by a learned potential and then loosely by DFT, which in a few left the potential's cell as it was.", "The states at the Fermi level are averaged over about 0.1 eV.", "A label such as La1 counts that element's sites, in the structure's order.", "The formation energy is relative to double hcp La, graphite and O₂ molecules."], "caution": "Some of these results are doubtful; see the notes after them.", "values": {"formation_energy_eV_per_atom": -2.399, "energy_above_hull_meV_per_atom": 3, "cohesive_energy_eV_per_atom": 6.38, "band_gap_eV": 0.0, "states_at_fermi_level_per_eV_per_atom": 0.31, "unenhanced_sommerfeld_coefficient_mJ_per_K2_per_mol_of_atoms": 0.73, "density_g_per_cm3": 7.07, "volume_Å3_per_atom": 18.08, "magnetic_order": "none", "dimensions_of_bonding": 3, "is_polar": false, "nearest_neighbours_Å": {"La–C": 2.56, "La–O": 2.6}, "neighbours": {"La1": "2 C at 2.62 and 2.67 Å and 4 O (1 at 2.63, 2 at 2.64 and 1 at 2.65 Å) [LaC₂O₄ octahedron]", "La2": "1 C at 2.56 Å and 5 O at 2.60 to 2.63 Å [LaCO₅ octahedron]", "C": "6 La (2 at 2.56, 2 at 2.62 and 2 at 2.67 Å)", "O1": "6 La (2 at 2.61, 2 at 2.63 and 2 at 2.65 Å)", "O2": "6 La (2 at 2.62, 2 at 2.63 and 2 at 2.64 Å)", "O3": "6 La (2 at 2.60, 2 at 2.63 and 2 at 2.64 Å)"}, "shortest_distances_of_other_pairs_Å": {"La–La": 3.69}, "lowest_mixture_of_other_formulas": [{"formula": "La6CO5", "space_group": "C2/m", "share_of_atoms": 0.5, "formation_energy_eV_per_atom": -2.635, "structure_is_by_analogy": true}, {"formula": "La3CO2", "space_group": "Fddd", "share_of_atoms": 0.5, "formation_energy_eV_per_atom": -2.17, "structure_is_by_analogy": true}], "energy_above_that_mixture_meV_per_atom": 3}, "structure": {"cell": {"a": 6.415, "b": 7.425, "c": 6.444, "beta": 109.51}, "sites": [["La", "4g", 0.2495, 0.1237, 0.0005], ["La", "4g", 0.2488, 0.3737, 0.4979], ["C", "2e", 0, 0.1344, 0.25], ["O", "2e", 0, 0.6218, 0.25], ["O", "2f", 0.5, 0.3775, 0.25], ["O", "2f", 0.5, 0.8699, 0.25]], "relaxed_in": "r²SCAN", "before_relaxation": {"source": "a guess, made by putting other elements into another crystal's structure, and relaxing or resizing it with learned potentials", "space_group": "P2/c", "cell": {"a": 6.409, "b": 7.419, "c": 6.405, "beta": 109.51}, "sites": [["La", "4g", 0.2465, 0.1223, 0.0007], ["La", "4g", 0.2482, 0.3719, 0.4955], ["C", "2e", 0, 0.1355, 0.25], ["O", "2e", 0, 0.622, 0.25], ["O", "2f", 0.5, 0.3762, 0.25], ["O", "2f", 0.5, 0.8696, 0.25]]}}, "notes_on_the_results": {"notes": ["Through its 2 C and 4 O, La1 shares edges with 12 La, and corners with 6 La (La–C/O–La 176 to 179°). Through its 1 C and 5 O, La2 shares edges with 12 La, and corners with 6 La (La–C/O–La 178 to 179°).", "Another structure of this formula, one from Alexandria in space group Cmmm, lies 3 meV per atom above the crystal, which counts as a tie, and has nearly the same volume.", "The relaxed crystal is itself among the listed phases, one built by analogy with a form of Sm₄CO₃.", "No lower state came from starting with parallel spins."]}, "run_times": {"relaxation_and_ground_state": ["The learned potential PET-MAD, first guess at the structure, which DFT may not use (16 atoms): 10 s on 4 vCPUs (AMD EPYC).", "r²SCAN single point, 2 runs (16 atoms): 19 s (120 k-points, light settings) and 24 s (36 k-points, spin-polarised) on 4 vCPUs (AMD EPYC).", "r²SCAN single point, 3 runs (16 atoms): from 12 s to 14 s (both of those: 120 k-points, spin-polarised, light settings) on 16 vCPUs (AMD EPYC), summing to 39 s.", "r²SCAN relaxation (16 atoms, 128 k-points, 5 steps): 15 s on 16 vCPUs (AMD EPYC).", "r²SCAN single point with band energies (16 atoms, 160 k-points, bands at 256 k-points): 32 s on 16 vCPUs (AMD EPYC).", "Together these used 26 vCPU-minutes."]}}